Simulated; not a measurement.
{"material": "amorphous SiO₂/largely crystalline HfO₂ with an oxide layer of 75% Al and 25% Zr", "family": "dipole layers between amorphous silica and largely crystalline hafnia", "design": {"dopant": "Al", "codopant": "Zr", "share": 25}, "added_cations_1e14_per_cm2": {"Al": 5.44, "Zr": 1.81}, "method": "Learned potentials made this structure. NEP89 quenched the two films, and PET-MAD relaxed them, and then, with every mass set to 25 u, melted the middle of the stack at 5000 K, held it at 3200 K for 4.5 ps, cooled it to 1400 K in 9 ps and then to 100 K, and relaxed it. r²SCAN at 500 eV (PAW, Γ point, dipole correction) then relaxed it for up to 12 steps, towards 0.12 eV/Å. Atoms tagged 0 stayed where the potentials put them, and those tagged 2 moved as one body. The undoped stacks' and crystalline oxides' values were calculated beforehand in the DFT code, with the same PAW files. A threshold shift is the vacuum step of a blank, which is the same stack with a layer of HfO₂, less this stack's.", "check_against_measurements": "This method missed its check: for six elements, differences between mean shifts were 0.32 V off, where 0.25 was allowed and predicting no change gives 0.44. That supports a large change's direction, and not its size. The other quantities are unchecked. Measured with Al alone, in other stacks: +40 mV for each 10¹⁴/cm² (Suarez-Segovia et al., IEEE Electron Device Letters), and +0.12 V for 0.56 nm of its oxide (Zheng et al., IEEE Transactions on Electron Devices, 2022). No measured shift was compared for Zr.", "limits": "There is no silicon channel, gate metal or fixed charge, and the layer was put at the interface by hand. The potentials have no explicit long-range electrostatics. PET-MAD's energies favour large dipoles more than r²SCAN's do, so it probably exaggerates differences between layers. The slab's free faces can set its gap. The melt's height is fixed by an assumed volume for each oxide, which the added thickness mostly repeats.", "note": "This is one small glass. Its step scatters from glass to glass by 0.6 to 1.2 V, depending on the layer, so only the mean of many is a prediction. A state's shares are as the DFT code divides it among the atoms, and another division would give other shares.", "zero_of_the_shifts": "The blank only adds HfO₂ to HfO₂, which should shift nothing, yet its vacuum step lies 0.26 ± 0.05 V from that of the stack with no layer, for an unknown cause. So the zero of these shifts is unsure by about that much, and those from the blank were mostly more negative than the measured ones.", "threshold_shift_of_all_cells_V": {"mean": 0.137, "standard_error": 0.077, "cells": 126, "mean_from_the_stack_with_no_layer": 0.397}, "r2SCAN": {"vacuum_step_hafnia_less_silica_eV": -2.302, "slab_gap_eV": 4.068, "highest_filled_state_shares": {"Si": 0.0, "O": 0.95, "Hf": 0.04, "Al": 0.0, "Zr": 0.0}, "lowest_empty_state_shares": {"Si": 0.0, "O": 0.43, "Hf": 0.57, "Al": 0.0, "Zr": 0.0}, "threshold_shift_V": 0.794, "largest_force_left_eV_per_angstrom": 0.079, "dopants": {"Al": {"effective_coordination_number": 4.19, "oxygen_bond_angstrom": 1.814, "share_of_its_oxygens_on_Si": 0.45, "share_of_its_oxygens_on_Hf": 0.64}, "Zr": {"effective_coordination_number": 4.61, "oxygen_bond_angstrom": 2.054, "share_of_its_oxygens_on_Si": 0.44, "share_of_its_oxygens_on_Hf": 0.56}}, "Si_O_Si_bridges": 41, "oxygens_on_one_Si": 15, "O_O_bonds": 0}, "structure_from_the_learned_potentials": {"cell_angstrom": [10.5, 10.5, 29.0], "elements": "Si O O O O O O Si O Si O O Si O Si Si O O O O O O O Si O Si Si Si O Si O O Si O Si O O O Si Si O O O O O O Si Si O O O O O O Si Si O O O O O Si Si O O O O Si O Si O Si O Hf Hf O Hf Hf Hf O O Hf Hf O O Hf Hf O Hf O O O O O O O Hf O Hf Hf O O O Hf O O O O O O Hf O O Hf O O O Hf O O O Hf O O O Hf O Hf O O O O O O O Hf Hf O Hf Hf O O O O O O Al O Zr O O O Zr O Al O Al Al O Al O O O O Al", "tags": "000101010101000101100110101010011100000101101001111000110010110010111110122221212221221211212122211112212211221111111222222112211121212112212111111111111111111111111", "positions_angstrom": [[4.192, 7.309, 6.413], [10.113, 2.678, 7.089], [5.676, 0.878, 5.291], [2.491, 5.802, 10.757], [7.445, 2.252, 6.796], [6.072, 8.591, 13.007], [2.158, 2.069, 6.567], [4.748, 8.7, 12.086], [2.629, 6.923, 6.185], [1.87, 2.447, 12.642], [1.363, 6.406, 8.513], [3.456, 8.015, 12.821], [7.486, 5.762, 8.747], [6.693, 7.176, 8.634], [5.198, 10.013, 6.11], [8.55, 0.257, 9.984], [8.448, 8.192, 6.546], [7.797, 5.47, 10.29], [0.452, 8.88, 12.853], [10.499, 6.681, 6.146], [5.989, 3.708, 5.423], [3.748, 3.45, 10.273], [1.018, 8.042, 10.477], [3.377, 1.341, 7.363], [9.282, 4.097, 14.712], [1.363, 6.176, 6.886], [9.5, 2.628, 13.959], [5.959, 2.256, 6.173], [4.243, 10.274, 12.017], [1.162, 3.162, 7.249], [6.44, 9.789, 7.131], [9.037, 7.781, 11.287], [1.194, 6.471, 10.096], [9.94, 10.24, 10.74], [8.837, 1.728, 7.394], [5.156, 6.067, 6.053], [8.263, 9.516, 8.949], [6.666, 4.734, 7.793], [5.213, 7.354, 9.251], [3.622, 4.619, 13.612], [4.788, 8.552, 5.507], [5.816, 1.067, 13.635], [4.888, 5.822, 9.782], [4.737, 2.256, 7.273], [7.462, 0.432, 11.146], [1.644, 3.34, 8.804], [6.424, 5.077, 6.199], [4.303, 0.591, 13.404], [8.35, 10.034, 13.919], [2.977, 1.568, 13.458], [2.328, 3.95, 12.888], [8.926, 6.031, 8.064], [8.643, 1.626, 9.001], [3.774, 10.405, 6.779], [3.901, 5.02, 10.77], [8.966, 6.141, 11.214], [4.245, 7.67, 8.01], [7.83, 5.786, 5.698], [5.028, 8.303, 10.534], [1.404, 4.589, 6.562], [2.957, 5.666, 14.645], [10.34, 8.778, 11.332], [8.938, 6.659, 6.553], [8.978, 0.225, 6.781], [0.395, 2.336, 13.238], [2.813, 1.052, 8.86], [10.41, 5.652, 10.654], [2.555, 2.426, 9.778], [1.802, 1.95, 11.117], [5.699, 3.292, 15.576], [8.65, 5.605, 12.659], [8.029, 9.513, 7.339], [6.645, 0.21, 17.83], [9.522, 1.533, 23.282], [4.274, 9.366, 22.182], [0.775, 7.927, 23.706], [6.023, 1.531, 23.283], [2.806, 6.471, 16.441], [9.522, 6.782, 23.281], [4.266, 9.72, 20.119], [2.524, 8.249, 21.889], [7.772, 9.369, 22.185], [2.524, 6.779, 23.278], [4.015, 4.22, 19.969], [0.77, 5.486, 23.648], [0.773, 4.115, 22.18], [9.455, 5.538, 18.854], [7.768, 5.489, 23.655], [2.568, 0.292, 19.497], [1.094, 9.416, 19.963], [7.774, 2.681, 23.709], [7.62, 6.998, 14.962], [6.023, 3.001, 21.893], [4.631, 7.021, 16.385], [7.774, 7.93, 23.709], [4.272, 7.927, 23.707], [7.772, 4.119, 22.183], [1.067, 1.788, 19.756], [7.874, 9.072, 17.688], [5.948, 0.469, 19.677], [7.217, 9.035, 19.917], [2.523, 2.999, 21.888], [4.271, 2.678, 23.707], [6.369, 6.106, 16.452], [7.768, 0.24, 23.657], [9.511, 0.28, 21.698], [4.348, 1.66, 19.316], [4.484, 3.539, 14.466], [0.776, 2.677, 23.706], [2.519, 0.275, 21.696], [2.784, 5.897, 19.643], [7.111, 2.551, 15.977], [4.488, 6.868, 19.704], [4.045, 3.299, 18.161], [8.271, 2.27, 13.051], [1.103, 10.477, 14.942], [5.357, 4.275, 16.95], [0.774, 9.365, 22.181], [9.522, 8.254, 21.894], [6.018, 0.278, 21.697], [0.77, 0.236, 23.65], [4.273, 4.116, 22.18], [2.52, 5.525, 21.696], [3.903, 10.265, 17.314], [7.725, 5.497, 19.882], [6.023, 6.779, 23.282], [6.017, 5.528, 21.695], [6.402, 7.04, 19.979], [9.612, 2.465, 18.291], [2.887, 4.973, 17.828], [4.274, 0.236, 23.653], [1.638, 7.988, 15.803], [6.024, 8.252, 21.894], [0.771, 4.577, 19.832], [9.511, 5.529, 21.696], [8.846, 3.316, 16.64], [9.525, 1.118, 19.774], [9.523, 3.003, 21.894], [2.523, 1.53, 23.28], [0.522, 8.748, 17.99], [4.273, 5.485, 23.652], [9.485, 9.243, 16.371], [9.501, 7.423, 18.409], [7.619, 1.55, 20.03], [4.758, 1.888, 16.29], [1.865, 7.236, 18.338], [9.775, 10.39, 15.055], [3.798, 10.149, 14.693], [2.616, 0.801, 16.201], [4.476, 5.116, 12.306], [2.266, 2.498, 17.489], [6.558, 9.337, 15.878], [2.055, 8.815, 14.021], [0.044, 4.477, 17.4], [7.41, 0.775, 12.85], [8.057, 5.044, 17.295], [7.174, 8.677, 14.352], [0.838, 3.21, 18.521], [9.383, 10.026, 18.707], [5.452, 0.134, 16.48], [6.576, 4.714, 14.882], [1.498, 10.486, 17.676], [9.597, 1.685, 15.34], [6.799, 7.366, 17.993], [8.05, 5.381, 14.191]]}, "structure_after_r2SCAN": {"cell_angstrom": [10.5, 10.5, 29.0], "elements": "Si O O O O O O Si O Si O O Si O Si Si O O O O O O O Si O Si Si Si O Si O O Si O Si O O O Si Si O O O O O O Si Si O O O O O O Si Si O O O O O Si Si O O O O Si O Si O Si O Hf Hf O Hf Hf Hf O O Hf Hf O O Hf Hf O Hf O O O O O O O Hf O Hf Hf O O O Hf O O O O O O Hf O O Hf O O O Hf O O O Hf O O O Hf O Hf O O O O O O O Hf Hf O Hf Hf O O O O O O Al O Zr O O O Zr O Al O Al Al O Al O O O O Al", "tags": "000101010101000101100110101010011100000101101001111000110010110010111110122221212221221211212122211112212211221111111222222112211121212112212111111111111111111111111", "positions_angstrom": [[4.192, 7.309, 6.413], [10.113, 2.678, 7.089], [5.676, 0.878, 5.291], [2.49, 5.812, 10.759], [7.445, 2.252, 6.796], [6.04, 8.574, 12.956], [2.158, 2.069, 6.567], [4.699, 8.676, 12.075], [2.629, 6.923, 6.185], [1.857, 2.396, 12.623], [1.363, 6.406, 8.513], [3.426, 7.974, 12.826], [7.486, 5.762, 8.747], [6.693, 7.176, 8.634], [5.198, 10.013, 6.11], [8.528, 0.263, 9.968], [8.448, 8.192, 6.546], [7.789, 5.432, 10.281], [0.346, 8.817, 12.816], [10.499, 6.681, 6.146], [5.989, 3.708, 5.423], [3.74, 3.444, 10.265], [0.994, 8.042, 10.455], [3.377, 1.341, 7.363], [9.227, 4.076, 14.662], [1.363, 6.176, 6.886], [9.478, 2.611, 13.928], [5.959, 2.256, 6.173], [4.151, 10.239, 12.075], [1.162, 3.162, 7.249], [6.44, 9.789, 7.131], [8.988, 7.759, 11.197], [1.191, 6.467, 10.09], [9.91, 10.244, 10.739], [8.837, 1.728, 7.394], [5.156, 6.067, 6.053], [8.263, 9.516, 8.949], [6.666, 4.734, 7.793], [5.213, 7.354, 9.251], [3.607, 4.582, 13.552], [4.788, 8.552, 5.507], [5.804, 1.106, 13.559], [4.887, 5.822, 9.77], [4.737, 2.256, 7.273], [7.413, 0.422, 11.102], [1.644, 3.34, 8.804], [6.424, 5.077, 6.199], [4.299, 0.598, 13.428], [8.294, 10.02, 13.861], [2.911, 1.495, 13.501], [2.347, 3.892, 12.797], [8.926, 6.031, 8.064], [8.643, 1.626, 9.001], [3.774, 10.405, 6.779], [3.895, 5.017, 10.746], [8.959, 6.118, 11.185], [4.245, 7.67, 8.01], [7.83, 5.786, 5.698], [4.978, 8.314, 10.52], [1.404, 4.589, 6.562], [2.903, 5.591, 14.587], [10.282, 8.757, 11.273], [8.938, 6.659, 6.553], [8.978, 0.225, 6.781], [0.395, 2.341, 13.25], [2.813, 1.052, 8.86], [10.413, 5.643, 10.649], [2.552, 2.417, 9.771], [1.811, 1.891, 11.106], [5.623, 3.252, 15.535], [8.666, 5.618, 12.646], [8.029, 9.513, 7.339], [6.419, 0.13, 17.706], [9.376, 1.543, 23.162], [4.128, 9.377, 22.062], [0.629, 7.938, 23.586], [5.876, 1.542, 23.163], [2.689, 6.454, 16.34], [9.376, 6.793, 23.161], [4.121, 9.716, 20.012], [2.378, 8.26, 21.769], [7.625, 9.38, 22.065], [2.377, 6.789, 23.158], [3.884, 4.232, 19.868], [0.623, 5.497, 23.528], [0.627, 4.126, 22.06], [9.317, 5.526, 18.758], [7.622, 5.499, 23.535], [2.447, 0.3, 19.34], [0.938, 9.43, 19.85], [7.628, 2.692, 23.589], [7.546, 6.966, 14.89], [5.877, 3.012, 21.773], [4.509, 7.01, 16.311], [7.628, 7.941, 23.589], [4.126, 7.938, 23.587], [7.625, 4.129, 22.063], [0.931, 1.788, 19.638], [7.719, 9.048, 17.592], [5.786, 0.464, 19.548], [7.074, 9.02, 19.802], [2.377, 3.01, 21.768], [4.124, 2.688, 23.587], [6.255, 6.099, 16.346], [7.622, 0.25, 23.537], [9.365, 0.29, 21.578], [4.19, 1.677, 19.256], [4.442, 3.481, 14.396], [0.629, 2.688, 23.586], [2.372, 0.285, 21.576], [2.646, 5.898, 19.528], [7.027, 2.512, 15.94], [4.344, 6.878, 19.604], [3.932, 3.297, 18.059], [8.283, 2.244, 12.984], [1.038, 10.467, 14.837], [5.274, 4.276, 16.872], [0.627, 9.376, 22.061], [9.375, 8.264, 21.774], [5.872, 0.289, 21.577], [0.623, 0.247, 23.53], [4.126, 4.127, 22.06], [2.373, 5.535, 21.576], [3.684, 10.3, 17.328], [7.577, 5.462, 19.779], [5.877, 6.79, 23.162], [5.871, 5.538, 21.575], [6.252, 7.029, 19.876], [9.439, 2.564, 18.29], [2.782, 4.964, 17.724], [4.127, 0.247, 23.533], [1.543, 7.95, 15.64], [5.878, 8.263, 21.774], [0.648, 4.579, 19.753], [9.364, 5.539, 21.576], [8.739, 3.314, 16.574], [9.382, 1.111, 19.665], [9.376, 3.014, 21.774], [2.377, 1.54, 23.16], [0.362, 8.747, 17.92], [4.126, 5.496, 23.532], [9.376, 9.206, 16.28], [9.349, 7.419, 18.336], [7.469, 1.525, 19.899], [4.644, 1.893, 16.276], [1.721, 7.228, 18.223], [9.708, 10.365, 14.993], [3.919, 10.211, 14.802], [2.462, 0.848, 16.13], [4.479, 5.114, 12.281], [2.134, 2.502, 17.42], [6.447, 9.264, 15.788], [1.968, 8.808, 13.919], [-0.045, 4.478, 17.306], [7.387, 0.773, 12.795], [7.958, 5.048, 17.199], [7.141, 8.647, 14.288], [0.705, 3.223, 18.452], [9.214, 10.045, 18.585], [5.211, 0.008, 16.343], [6.519, 4.67, 14.808], [1.287, 10.502, 17.54], [9.542, 1.659, 15.303], [6.669, 7.324, 17.904], [7.994, 5.351, 14.139]]}, "run_times": ["melt and quench of 2 cells with the learned potential PET-MAD, 64 runs (165 atoms): 2,112 to 6,407 s each on 4 vCPUs (AMD EPYC, Intel Xeon).", "r²SCAN relaxation, 128 runs (165 atoms): 99 to 1,020 s each on 16 vCPUs (AMD EPYC, Intel Xeon).", "HSE06 single point, 3 runs (165 atoms): 383 to 416 s each on 16 vCPUs (AMD EPYC)."]}